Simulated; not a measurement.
{"formula": "SrSn2Se4", "space_group": "Pnma", "property": "effective masses", "method": {"name": "r²SCAN+rVV10 without spin–orbit coupling or phonons, as the bare bands' conductivity masses, averaged over each edge's carriers at 300 K", "program": "The DFT code and BoltzTraP2 26.3.1", "known_error": "In our tests against HSE06 with spin–orbit coupling, r²SCAN's mean masses were 8% off for the electrons of 12 semiconductors and 13% off for the holes of nine, which were mostly too light."}, "notes": ["A carrier's mass is the harmonic mean over directions.", "The distance to the next band is the least at one k-point, among the states within 0.1 eV of the edge.", "Coordinates of k are in the reciprocal axes of the conventional cell."], "caution": "The crystal's structure or ground state is in some doubt; see the notes after the results.", "values": {"electron_mass_mₑ": 0.67, "electron_masses_by_direction_mₑ": {"along c": 0.4, "along b": 0.72, "along a": 1.7}, "electron_density_of_states_mass_mₑ": 1.5, "effective_density_of_conduction_states_at_300_K_per_cm3": 4.6e+19, "conduction_bottom_at": "near k = (0, 0, 0.28)", "distance_to_the_next_conduction_band_eV": 0.0, "hole_mass_mₑ": 1.1, "hole_masses_by_direction_mₑ": {"along a": 0.63, "along c": 1.3, "along b": 2.8}, "hole_density_of_states_mass_mₑ": 1.2, "effective_density_of_valence_states_at_300_K_per_cm3": 3.4e+19, "valence_top_at": "Γ", "distance_to_the_next_valence_band_eV": 0.0}, "structure": {"cell": {"a": 14.968, "b": 8.788, "c": 6.957}, "sites": [["Sr", "4c", 0.229, 0.25, 0.4789], ["Sn", "4a", 0, 0, 0], ["Sn", "4c", 0.4119, 0.25, 0.9038], ["Se", "4c", 0.0673, 0.25, 0.7459], ["Se", "4c", 0.4131, 0.25, 0.265], ["Se", "8d", 0.1662, 0.5261, 0.2429]], "relaxed_in": "r²SCAN+rVV10", "starting_structure": "a calculated one from the Alexandria database"}, "ground_state": {"method": "r²SCAN+rVV10", "program": "dft", "energy_above_hull_meV_per_atom": 66, "magnetic_order": "none"}, "notes_on_the_results": {"notes": ["The remaining notes are on the crystal's structure and ground state.", "Another structure of this formula, in space group Fdd2, lies 19 meV per atom below the crystal.", "At its size, the gap in r²SCAN+rVV10 is typically 20 to 40% too narrow, by our tests, and can be under half the real one."]}, "run_times": {"this_property": ["r²SCAN+rVV10 single point with band energies, 6 runs (28 atoms, 12 k-points): from 39 s (bands at 20 k-points) to 5.3 min (bands at 320 k-points) on 16 vCPUs (Intel Xeon), summing to 18 min.", "r²SCAN+rVV10 single point with band energies (28 atoms, 12 k-points, bands at 1 k-point): 30 s on 4 vCPUs (Intel Xeon).", "BoltzTraP2, band interpolation and Boltzmann transport (28 atoms, 8 bands, 562 irreducible k-points): 10 s on 4 vCPUs (AMD EPYC).", "Together these used 5.0 vCPU-hours."]}}